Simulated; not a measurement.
{"formula": "Pd5TeSe8", "space_group": "Cm", "property": "orbital make-up of the electronic states", "method": {"name": "r²SCAN, with Löwdin's projections of the states", "program": "our DFT code", "known_error": "In our tests on 61 crystals, our DFT code and VASP agreed within 0.05 eV on a centre and 1 point on a share nine times in ten, but another choice of orbitals often changes a share by 10 to 60% of itself, and typically moves a centre by 0.1 eV, or by 0.3 for an early metal's d and 0.7 for a metal's p."}, "notes": ["Our DFT code projects the states on free atoms' orbitals, made orthogonal by Löwdin's method, and our own script averages over energy, so counts and shares are approximate.", "A shell's centre is the mean energy of the middle 80% of its filled states, over all its element's atoms, and its marks are the means around their 10% and 90% points. Its count includes its share of the bonds, so a formally empty shell has one too.", "Energies are from the Fermi level, and states are counted down to −12 eV, or −17 for Te 5s, Te 5p and Se 4p. A shell may have gaps between its marks, so its centre is a mean and needn't be a level. Weight in a distant band can pull a mark far out, and the centre too.", "Densities of states are of both spins, and are converged to about 5%, except beside narrow peaks and in dips. Those at the Fermi level are averaged over about 0.1 eV, so beside a steep edge they take in its tail.", "The rest of the states lies in shells that aren't named, such as most elements' outer s, or in no orbital, as between the atoms. Most metals' empty p shells aren't projected on, so their neighbours' counts and shares take in part of that weight.", "These states are calculated without spin–orbit coupling, which would split Se 4p and Te 5p."], "structure": {"cell": {"a": 19.533, "b": 3.711, "c": 8.765, "beta": 104.24}, "sites": [["Pd", "2a", 0, 0, 0], ["Pd", "2a", 0.037, 0, 0.3513], ["Pd", "2a", 0.3392, 0, 0.0033], ["Pd", "2a", 0.6357, 0, 0.6841], ["Pd", "2a", 0.6805, 0, 0.0382], ["Te", "2a", 0.8376, 0, 0.5973], ["Se", "2a", 0.1041, 0, 0.8741], ["Se", "2a", 0.1613, 0, 0.5131], ["Se", "2a", 0.255, 0, 0.176], ["Se", "2a", 0.4263, 0, 0.8305], ["Se", "2a", 0.5096, 0, 0.5208], ["Se", "2a", 0.5748, 0, 0.1866], ["Se", "2a", 0.7694, 0, 0.8293], ["Se", "2a", 0.9099, 0, 0.1652]], "relaxed_in": "r²SCAN", "starting_structure": "a calculated one from the Alexandria database"}, "values": {"filled_shells": {"Pd 4d": {"electrons_per_atom": 8.9, "centre_eV": -3.64, "lower_mark_eV": -5.5, "upper_mark_eV": -1.7}, "Te 5s": {"electrons_per_atom": 1.9, "centre_eV": -11.01, "lower_mark_eV": -13.0, "upper_mark_eV": -8.0}, "Te 5p": {"electrons_per_atom": 3.9, "centre_eV": -2.53, "lower_mark_eV": -6.2, "upper_mark_eV": -0.6}, "Se 4p": {"electrons_per_atom": 4.3, "centre_eV": -3.67, "lower_mark_eV": -6.0, "upper_mark_eV": -0.9}}, "states_at_the_fermi_level_per_eV_per_atom": 0.47, "mean_states_per_eV_per_atom_in_ranges_from_the_fermi_level": {"−1.5 to 0 eV": 0.56, "−0.3 to 0 eV": 0.4, "0 to 0.3 eV": 0.65, "0 to 1.5 eV": 0.64}, "shares_at_the_fermi_level_percent": {"Se 4p": 56, "Pd 4d": 30, "Te 5p": 7, "the rest": 7}, "states_at_the_fermi_level_per_eV_per_atom_of_its_element": {"Pd 4d": 0.39, "Te 5s": 0.008, "Te 5p": 0.46, "Se 4p": 0.47}}, "ground_state": {"method": "r²SCAN", "program": "our DFT code", "energy_above_hull_meV_per_atom": 103, "magnetic_order": "none"}, "notes_on_the_results": {"notes": ["Within 1.5 eV of the Fermi level the density of states, per eV and atom and averaged over about 0.1 eV, is highest (0.91) at +1.45 eV. Within 1.5 eV of the Fermi level it is lowest (0.32) at −0.35 eV."]}, "run_times": {"this_property": ["Our DFT code, r²SCAN single point with density of states (14 atoms, 500 k-points, 2,592-point k-mesh for the density of states): 10 min on 16 vCPUs (Intel Xeon)."]}}